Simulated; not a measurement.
{"material": "amorphous SiO₂/largely crystalline HfO₂ with an oxide layer of 75% Nb and 25% Lu", "family": "dipole layers between amorphous silica and largely crystalline hafnia", "design": {"dopant": "Lu", "codopant": "Nb", "share": 75}, "added_cations_1e14_per_cm2": {"Lu": 1.81, "Nb": 5.44}, "method": "Learned potentials made this structure. NEP89 quenched the two films, and PET-MAD relaxed them, and then, with every mass set to 25 u, melted the middle of the stack at 5000 K, held it at 3200 K for 4.5 ps, cooled it to 1400 K in 9 ps and then to 100 K, and relaxed it. r²SCAN at 500 eV (PAW, Γ point, dipole correction) then relaxed it for up to 12 steps, towards 0.12 eV/Å. Atoms tagged 0 stayed where the potentials put them, and those tagged 2 moved as one body. The undoped stacks' and crystalline oxides' values were calculated beforehand in the DFT code, with the same PAW files. A threshold shift is the vacuum step of a blank, which is the same stack with a layer of HfO₂, less this stack's.", "check_against_measurements": "This method missed its check: for six elements, differences between mean shifts were 0.32 V off, where 0.25 was allowed and predicting no change gives 0.44. That supports a large change's direction, and not its size. The other quantities are unchecked. No measured shift was compared for Lu. No measured shift was compared for Nb.", "limits": "There is no silicon channel, gate metal or fixed charge, and the layer was put at the interface by hand. The potentials have no explicit long-range electrostatics. PET-MAD's energies favour large dipoles more than r²SCAN's do, so it probably exaggerates differences between layers. The slab's free faces can set its gap. The melt's height is fixed by an assumed volume for each oxide, which the added thickness mostly repeats.", "note": "This is one small glass. Its step scatters from glass to glass by 0.6 to 1.2 V, depending on the layer, so only the mean of many is a prediction. A state's shares are as the DFT code divides it among the atoms, and another division would give other shares.", "zero_of_the_shifts": "The blank only adds HfO₂ to HfO₂, which should shift nothing, yet its vacuum step lies 0.26 ± 0.05 V from that of the stack with no layer, for an unknown cause. So the zero of these shifts is unsure by about that much, and those from the blank were mostly more negative than the measured ones. This layer's mean shift is negative from the blank and positive from the stack with no layer, so the calculation doesn't show which way it moves a threshold.", "threshold_shift_of_all_cells_V": {"mean": -0.07, "standard_error": 0.066, "cells": 128, "mean_from_the_stack_with_no_layer": 0.194}, "r2SCAN": {"vacuum_step_hafnia_less_silica_eV": -0.54, "slab_gap_eV": 2.652, "highest_filled_state_shares": {"Si": 0.0, "O": 0.95, "Hf": 0.05, "Lu": 0.0, "Nb": 0.0}, "lowest_empty_state_shares": {"Si": 0.01, "O": 0.34, "Hf": 0.0, "Lu": 0.01, "Nb": 0.63}, "threshold_shift_V": -1.238, "largest_force_left_eV_per_angstrom": 0.066, "dopants": {"Lu": {"effective_coordination_number": 5.44, "oxygen_bond_angstrom": 2.199, "share_of_its_oxygens_on_Si": 0.45, "share_of_its_oxygens_on_Hf": 0.45}, "Nb": {"effective_coordination_number": 4.14, "oxygen_bond_angstrom": 1.885, "share_of_its_oxygens_on_Si": 0.5, "share_of_its_oxygens_on_Hf": 0.38}}, "Si_O_Si_bridges": 39, "oxygens_on_one_Si": 18, "O_O_bonds": 0}, "structure_from_the_learned_potentials": {"cell_angstrom": [10.5, 10.5, 30.0], "elements": "Si O O Si O O O O O O O O O O Si O O O O Si O Si O Si O O O Si O O Si O Si Si O O O O O Si O O Si Si Si Si Si O O O O O O Si Si O O O Si Si Si Si O O O O O O Si Si O O O O O Hf O O Hf Hf O O O Hf Hf O Hf O Hf O O Hf O O O O O O O O O O Hf Hf O Hf O Hf Hf Hf O O Hf O O O O O O O O Hf O O O O O O Hf O O Hf O Hf Hf O Hf O Hf Hf Hf O O O Lu O O O O O O Nb O O O O O O Lu Nb O Nb O Nb O O Nb Nb O O", "tags": "01100000110010110111111101010010011001101110101111100110110000110000011012222112121222122211122222122121112111112111221112112121122211112221212211111111111111111111111111", "positions_angstrom": [[5.218, 5.362, 8.183], [1.679, 6.321, 11.787], [8.433, 3.863, 9.596], [4.324, 3.213, 6.294], [1.137, 1.319, 6.11], [6.629, 0.207, 6.313], [0.399, 10.289, 8.264], [4.559, 6.758, 7.624], [2.024, 2.436, 10.529], [1.338, 0.353, 12.07], [2.836, 3.386, 5.652], [2.194, 7.564, 6.84], [8.979, 9.088, 9.855], [7.838, 1.337, 8.43], [1.027, 2.874, 9.388], [9.657, 6.275, 10.286], [4.456, 1.588, 6.423], [7.993, 1.751, 10.998], [7.146, 5.08, 17.511], [7.41, 3.485, 14.808], [5.284, 5.445, 9.791], [4.365, 9.876, 9.632], [3.509, 0.349, 10.567], [3.95, 3.409, 13.154], [0.028, 6.51, 5.692], [4.661, 2.974, 14.531], [10.154, 7.907, 7.845], [0.418, 7.093, 11.157], [5.563, 3.87, 5.418], [4.366, 4.037, 7.717], [0.397, 6.034, 17.539], [4.326, 9.26, 6.472], [7.028, 4.199, 6.12], [9.616, 4.946, 9.309], [6.764, 8.354, 12.715], [3.38, 8.829, 8.836], [7.637, 2.713, 6.328], [5.405, 9.181, 10.717], [3.281, 2.021, 12.67], [1.472, 2.885, 6.389], [4.819, 6.35, 12.454], [5.374, 7.072, 15.246], [5.662, 9.52, 12.329], [0.607, 7.782, 6.522], [2.068, 6.04, 13.376], [0.201, 0.11, 6.643], [7.738, 1.323, 12.529], [7.057, 5.8, 11.704], [6.372, 0.448, 12.502], [3.472, 8.48, 16.687], [4.437, 9.357, 13.328], [1.792, 2.91, 7.98], [9.182, 0.542, 6.332], [5.532, 5.296, 11.38], [8.574, 2.211, 9.592], [9.522, 5.233, 7.741], [4.98, 3.874, 11.947], [10.172, 1.991, 9.41], [10.381, 8.952, 9.077], [7.81, 1.194, 6.828], [5.103, 0.162, 6.864], [3.623, 8.076, 7.411], [0.577, 4.39, 9.694], [8.125, 6.924, 14.344], [5.194, 0.178, 8.472], [0.514, 9.245, 5.808], [6.644, 5.122, 7.415], [0.252, 3.848, 5.916], [9.777, 5.136, 6.154], [2.534, 1.247, 11.474], [2.612, 7.375, 14.131], [8.309, 4.967, 5.432], [1.898, 1.968, 18.905], [5.418, 8.461, 22.757], [5.42, 5.742, 22.573], [1.922, 6.997, 24.154], [1.921, 5.743, 22.573], [0.161, 1.83, 20.682], [8.989, 5.95, 20.412], [5.416, 1.741, 24.146], [5.097, 6.878, 18.417], [3.667, 0.448, 24.511], [3.655, 9.845, 20.878], [7.168, 9.579, 23.043], [0.169, 4.334, 23.06], [1.916, 3.216, 22.764], [0.37, 0.368, 13.76], [7.165, 2.889, 24.58], [8.915, 1.741, 24.149], [8.918, 3.22, 22.767], [6.96, 1.89, 20.503], [3.572, 3.22, 19.087], [7.21, 9.897, 20.933], [7.168, 8.143, 24.576], [1.912, 0.493, 22.559], [8.922, 5.748, 22.579], [8.915, 0.494, 22.56], [1.92, 8.463, 22.756], [8.985, 7.463, 19.06], [0.166, 2.888, 24.582], [5.417, 0.49, 22.559], [7.223, 8.044, 17.228], [3.668, 4.331, 23.053], [1.943, 0.636, 20.437], [0.09, 4.551, 20.899], [5.243, 5.944, 20.438], [3.67, 8.145, 24.575], [1.883, 5.896, 20.477], [6.978, 3.318, 18.96], [0.288, 3.202, 19.161], [3.589, 4.588, 20.979], [1.976, 4.502, 19.025], [5.419, 6.995, 24.155], [0.019, 2.606, 17.09], [10.17, 9.079, 14.57], [3.77, 1.832, 20.545], [7.165, 0.447, 24.515], [3.672, 5.7, 24.528], [8.84, 2.527, 19.034], [5.516, 9.66, 18.953], [8.918, 4.005, 15.182], [3.669, 9.58, 23.039], [0.248, 7.145, 20.818], [9.914, 5.144, 18.526], [7.169, 5.7, 24.533], [8.971, 10.006, 19.016], [8.919, 8.466, 22.765], [0.174, 9.862, 20.98], [8.832, 0.933, 20.473], [5.419, 3.216, 22.761], [0.176, 5.701, 24.536], [1.915, 1.741, 24.147], [1.145, 4.991, 16.518], [5.374, 0.59, 20.401], [7.33, 8.701, 19.238], [7.392, 4.574, 20.635], [0.17, 9.582, 23.041], [0.164, 0.447, 24.516], [8.921, 6.998, 24.161], [0.107, 8.638, 19.412], [7.168, 4.334, 23.058], [5.458, 1.974, 18.358], [3.666, 2.889, 24.576], [0.173, 8.144, 24.575], [8.106, 7.724, 11.147], [6.8, 2.679, 16.08], [7.482, 2.626, 13.452], [3.532, 7.08, 20.381], [1.784, 9.709, 18.966], [3.543, 3.049, 17.006], [9.002, 0.534, 13.104], [6.225, 6.574, 17.002], [1.968, 10.154, 14.862], [6.568, 4.843, 14.42], [0.567, 5.786, 14.047], [9.91, 7.622, 12.325], [4.462, 0.355, 15.791], [2.879, 4.628, 13.46], [3.625, 8.602, 18.834], [4.88, 2.056, 16.238], [10.105, 6.978, 16.442], [3.381, 9.053, 14.983], [6.957, 7.117, 20.457], [0.199, 3.568, 15.628], [5.241, 4.418, 19.15], [0.681, 2.26, 14.383], [6.286, 6.579, 13.702], [9.911, 7.299, 14.578], [0.929, 8.239, 10.133], [1.313, 7.034, 18.469]]}, "structure_after_r2SCAN": {"cell_angstrom": [10.5, 10.5, 30.0], "elements": "Si O O Si O O O O O O O O O O Si O O O O Si O Si O Si O O O Si O O Si O Si Si O O O O O Si O O Si Si Si Si Si O O O O O O Si Si O O O Si Si Si Si O O O O O O Si Si O O O O O Hf O O Hf Hf O O O Hf Hf O Hf O Hf O O Hf O O O O O O O O O O Hf Hf O Hf O Hf Hf Hf O O Hf O O O O O O O O Hf O O O O O O Hf O O Hf O Hf Hf O Hf O Hf Hf Hf O O O Lu O O O O O O Nb O O O O O O Lu Nb O Nb O Nb O O Nb Nb O O", "tags": "01100000110010110111111101010010011001101110101111100110110000110000011012222112121222122211122222122121112111112111221112112121122211112221212211111111111111111111111111", "positions_angstrom": [[5.218, 5.362, 8.183], [1.746, 6.183, 11.623], [8.418, 3.864, 9.578], [4.324, 3.213, 6.294], [1.137, 1.319, 6.11], [6.629, 0.207, 6.313], [0.399, 10.289, 8.264], [4.559, 6.758, 7.624], [2.026, 2.441, 10.523], [1.26, 0.314, 11.938], [2.836, 3.386, 5.652], [2.194, 7.564, 6.84], [9.015, 9.071, 9.913], [7.838, 1.337, 8.43], [1.016, 2.858, 9.389], [9.682, 6.267, 10.27], [4.456, 1.588, 6.423], [7.919, 1.817, 11.024], [7.234, 4.922, 17.586], [7.287, 3.531, 14.894], [5.305, 5.441, 9.78], [4.363, 9.878, 9.614], [3.492, 0.343, 10.528], [3.979, 3.322, 13.097], [0.028, 6.51, 5.692], [4.753, 2.919, 14.446], [10.154, 7.907, 7.845], [0.524, 7.047, 11.05], [5.563, 3.87, 5.418], [4.366, 4.037, 7.717], [0.408, 5.775, 17.297], [4.326, 9.26, 6.472], [7.028, 4.199, 6.12], [9.61, 4.931, 9.302], [6.723, 8.422, 12.686], [3.38, 8.829, 8.836], [7.637, 2.713, 6.328], [5.447, 9.215, 10.648], [3.283, 1.938, 12.64], [1.472, 2.885, 6.389], [4.809, 6.304, 12.396], [5.3, 7.272, 15.024], [5.603, 9.565, 12.257], [0.607, 7.782, 6.522], [2.026, 5.896, 13.238], [0.201, 0.11, 6.643], [7.622, 1.413, 12.564], [7.069, 5.751, 11.711], [6.271, 0.505, 12.512], [3.266, 8.327, 16.48], [4.288, 9.298, 13.094], [1.792, 2.91, 7.98], [9.182, 0.542, 6.332], [5.556, 5.245, 11.358], [8.548, 2.212, 9.613], [9.522, 5.233, 7.741], [5.008, 3.815, 11.897], [10.151, 1.983, 9.449], [10.381, 8.952, 9.077], [7.81, 1.194, 6.828], [5.103, 0.162, 6.864], [3.623, 8.076, 7.411], [0.567, 4.376, 9.678], [8.196, 6.821, 13.984], [5.194, 0.178, 8.472], [0.514, 9.245, 5.808], [6.644, 5.122, 7.415], [0.252, 3.848, 5.916], [9.777, 5.136, 6.154], [2.5, 1.211, 11.44], [2.457, 7.271, 13.981], [8.309, 4.967, 5.432], [1.729, 1.663, 18.635], [5.245, 8.115, 22.438], [5.246, 5.396, 22.253], [1.748, 6.65, 23.835], [1.747, 5.397, 22.253], [-0.012, 1.499, 20.384], [8.812, 5.623, 20.079], [5.243, 1.395, 23.827], [5.029, 6.58, 18.084], [3.493, 0.102, 24.191], [3.492, 9.495, 20.557], [6.994, 9.232, 22.724], [-0.005, 3.988, 22.741], [1.742, 2.87, 22.445], [0.293, 0.283, 13.632], [6.992, 2.542, 24.261], [8.742, 1.395, 23.829], [8.745, 2.873, 22.448], [6.794, 1.562, 20.162], [3.397, 2.897, 18.842], [7.042, 9.568, 20.614], [6.994, 7.796, 24.257], [1.738, 0.146, 22.24], [8.749, 5.401, 22.26], [8.742, 0.148, 22.24], [1.747, 8.117, 22.437], [8.834, 7.155, 18.776], [-0.007, 2.541, 24.262], [5.243, 0.144, 22.239], [7.189, 7.695, 16.897], [3.495, 3.985, 22.734], [1.772, 0.308, 20.134], [-0.085, 4.218, 20.587], [5.158, 5.554, 20.097], [3.496, 7.798, 24.256], [1.744, 5.589, 20.185], [6.829, 2.983, 18.61], [0.128, 2.897, 18.885], [3.471, 4.209, 20.642], [1.831, 4.19, 18.738], [5.246, 6.648, 23.836], [-0.034, 2.411, 16.787], [10.07, 9.004, 14.496], [3.611, 1.482, 20.256], [6.992, 0.1, 24.196], [3.498, 5.353, 24.208], [8.696, 2.221, 18.718], [5.364, 9.328, 18.637], [8.847, 3.964, 15.124], [3.496, 9.233, 22.72], [0.08, 6.809, 20.504], [9.878, 4.886, 18.211], [6.996, 5.354, 24.214], [8.798, 9.692, 18.7], [8.746, 8.119, 22.446], [-0.012, 9.535, 20.666], [8.665, 0.607, 20.162], [5.245, 2.869, 22.442], [0.003, 5.354, 24.217], [1.742, 1.395, 23.828], [1.2, 4.806, 16.249], [5.219, 0.243, 20.097], [7.167, 8.368, 18.93], [7.15, 4.252, 20.349], [-0.003, 9.235, 22.722], [-0.01, 0.1, 24.197], [8.748, 6.652, 23.842], [-0.053, 8.33, 19.11], [6.995, 3.987, 22.739], [5.28, 1.603, 18.075], [3.493, 2.542, 24.257], [-0.0, 7.798, 24.256], [8.214, 7.708, 11.265], [6.709, 2.667, 16.168], [7.312, 2.719, 13.487], [3.435, 6.695, 20.111], [1.618, 9.401, 18.673], [3.317, 2.635, 16.718], [8.881, 0.606, 13.131], [6.238, 6.194, 16.736], [1.896, 10.073, 14.68], [6.48, 5.002, 14.825], [0.508, 5.599, 13.833], [10.121, 7.661, 12.257], [4.468, 0.107, 15.517], [2.902, 4.532, 13.382], [3.472, 8.245, 18.607], [4.786, 1.804, 16.087], [10.129, 6.806, 16.255], [3.305, 8.952, 14.812], [6.812, 6.798, 20.173], [0.154, 3.452, 15.382], [5.069, 4.08, 18.711], [0.654, 2.194, 14.109], [6.247, 6.681, 13.619], [9.952, 7.206, 14.414], [0.992, 8.211, 10.039], [1.301, 6.754, 18.256]]}, "run_times": ["melt and quench of 2 cells with the learned potential PET-MAD, 64 runs (170 atoms): 2,197 to 5,024 s each on 4 vCPUs (AMD EPYC, Intel Xeon).", "r²SCAN relaxation, 128 runs (170 atoms): 110 to 1,292 s each on 16 vCPUs (AMD EPYC, Intel Xeon).", "HSE06 single point, 4 runs (170 atoms): 473 to 808 s each on 16 vCPUs (AMD EPYC, Intel Xeon)."]}